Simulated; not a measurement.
{"what": "Modifying a surface, as before an etch: O replaced by 2 F, on a rearranged form of bare monoclinic ZrO₂(001)", "coverage": "12 exchanges in the cell, which is 11.2 per nm², or 3 for each (1×1) cell of the unreconstructed face", "series": "The coverage changes, through 1, 3, 6, 9 and 12 in the cell.", "method": "Plane-wave PAW DFT in our DFT code, with a smooth cutoff centred on 570 eV, a Γ-centred 2×2 mesh, a dipole correction, and Gaussian smearing of 0.02 eV, extrapolated to zero. Slabs and gases were relaxed in r²SCAN+rVV10. RPBE, rev-vdW-DF2 and HSE06 are single points on the r²SCAN+rVV10 structures and lattice, and of those only rev-vdW-DF2 has dispersion. The cell keeps the untreated lattice, so a modified layer can be strained. Energies have no zero-point, thermal or spin–orbit terms, and none is a barrier. Each slab's energy had a search for lower electronic states, spin-polarised ones included (a lighter one in HSE06). Each gas is the lowest of a few shapes, in each functional's own lowest spin, which needn't be the measured ground state.", "starting_surface": "Zr₃₂O₆₄, over 107.3 Å². The slab was cut from the bulk crystal, with 4 trilayers, of which the lowest is held. Its back is bare and relaxed. All that, and any count in its name, describes the surface as it was first made. A further search with nothing added, on learned potentials and then in DFT, found a rearranged form, which is the start here. Its energy against the first, in eV a cell, is -0.31 in r²SCAN+rVV10, -0.10 in RPBE and -0.19 in rev-vdW-DF2. Back bonds broken: 2 Zr–O. New ones: 2 Zr–O. A real surface needn't have this form.", "search": "Basin hopping with short anneals, on the learned potentials PET-MAD-XS and PET-MAD-S (1.6), which have no spin, tried 20,026 structures, with the added atoms on the surface, in its bonds and beneath it. From the lowest, 200 more were tried on another learned potential. The lowest from a search that began on the surface as it was first made was a start and a candidate too. The lowest structures on like materials were also tried here, first on a learned potential. The surface's own atoms could move, but none was added or lost beyond the exchange, which fixes only the net composition. A structure didn't count if a molecule had come off, if two like added atoms had bonded, if one lay among the held atoms, or if it stood over 6 Å above the starting top. DFT calculated 20 of them and relaxed 11, with PET-MAD-S choosing the optimiser's steps. The lowest in this cell needn't be the real surface's form, nor one that it can reach.", "known_errors": "This surface's values haven't been checked against measurements. On elemental metals, r²SCAN+rVV10 overbound 14 measured adatoms by a mean 12% of their bonds (0.41 eV), and RPBE erred by 5%. Against nine measured enthalpies of reactions among main-group gases, the bare electronic energies were off by a mean 2% (0.16 eV) in r²SCAN+rVV10, 8% in RPBE, 5% in rev-vdW-DF2 and 2% in HSE06. Against four of tungsten's fluorides, which also lack spin–orbit coupling, r²SCAN+rVV10 overbound by a mean 7% (0.9 eV). Removal energies haven't been checked against measurements, and aren't etch rates. They can jump by several eV between coverages, with how well the hole heals. Of about 1,600 whose remaining atoms another calculation also reached, a fifth were over 10% lower with the rest in its lowest known form. RPBE's removal energies can be far below the others'. In one test each on Si, TiN and HfO₂, relaxing the slabs in RPBE at its own volume raised them by 1, 5 and 19% (up to 0.65 eV), which closed under a fifth of that difference. A second search, twice as hard and from another seed, ended over 0.05 eV a cell above or below the first in 3 of 78 plain overlayers, and in 33 of 76 rebuilt layers. Those 33 differed by a median 3% of the mean reaction energy (0.04 eV), and four by over 10%. On the same structures and one k-point, VASP differed from our DFT code by a mean 0.7% in both 173 reaction energies (0.01 eV) and 100 removal energies (0.03 eV). Lower structures can still have been missed. A rebuilt layer's shift of levels depends on the structure that its search ended in, which all the methods share. In 76 such layers a second search moved it by a mean 22% (0.24 eV) in r²SCAN+rVV10, and by up to 2 eV, with a change of sign. It moved 78 plain overlayers' shifts by a mean 4%, and seven of those by 0.05 to 0.5 eV.", "lowest_structure_in_r²SCAN+rVV10": "Back bonds broken in the cell, besides those of the atoms that were exchanged: 12. Added atoms that lie beneath a neighbour: 4. Atoms other than H, N, O, S and halogens that lie over 1.2 Å from the starting places that they best match: 8 Zr (up to 2.2 Å). With so many moved, another matching of the atoms could give far fewer broken and new bonds. New bonds among the surface's own atoms: 8 Zr–O.", "reaction_energies_eV (negative is downhill)": [{"reaction": "O(surface) + 2 HF(g) → 2 F(surface) + H₂O(g)", "mean_from_the_starting_surface": {"r²SCAN+rVV10": -2.02, "RPBE": -1.29, "rev-vdW-DF2": -1.72, "HSE06": -1.68}, "methods_on_its_sign": "they agree", "mean_from_9_to_12_in_the_cell": {"r²SCAN+rVV10": -1.68, "RPBE": -0.78, "rev-vdW-DF2": -1.32, "HSE06": -1.29}}, {"reaction": "O(surface) + F₂(g) → 2 F(surface) + 1/2 O₂(g)", "mean_from_the_starting_surface": {"r²SCAN+rVV10": -5.16, "RPBE": -4.32, "rev-vdW-DF2": -4.72, "HSE06": -4.88}, "methods_on_its_sign": "they agree"}], "taking_off_an_atom": {"about": "The energy to take one atom of the surface into the gas, alone or with ligands from within 5 Å. PET-MAD-S ranked up to 12 unlike atoms that have enough within that reach, mostly with only their own and the nearest others, and DFT relaxed what the easiest of those left behind. That had no further search, so each value is an upper bound on its reaction's energy in this cell. A lone atom was taken from a modified site. Bonds and moves are net changes, since a like atom can drop into the hole. Only these products were tried.", "from_this_surface": [{"leaves_as": "ZrF₄(g)", "its_unpaired_electrons_in_r²SCAN+rVV10": 0, "energy_eV": {"r²SCAN+rVV10": 6.07, "RPBE": 2.6, "rev-vdW-DF2": 5.02, "HSE06": 4.64}, "methods_on_the_sign": "they agree", "bonds_cut": {"Zr–F": 5, "Zr–O": 2}, "its_ligands": "It had 4 of its 4 ligands already.", "atoms_tried": 2, "largest_move_of_the_rest_Å": 0.51}]}, "the_modified_layer": {"about": "All in r²SCAN+rVV10, as means over each group. For the surface's own atoms, two numbers are the values before and after the modification. Bonds are judged by distance. A back bond joins two of the starting surface's atoms, other than H and terminal groups, and counts as broken once it's 25% longer or another atom has gone into it. ICOHP (more negative for a stronger covalent bond, and not a bond energy) and the bond order ICOBI come from our DFT code's own, still provisional projection, and compare only between bonds of the same elements. Bader's charges are left out where their basins are in doubt. Löwdin's depend on the projection, and show only trends.", "added_atoms": [{"atoms": "20 F, bonded to 2 Zr", "height_over_those_Å": 0.74, "Bader_charge_e": -0.76, "Löwdin_charge_e": -0.46, "F–Zr": {"length_Å": 2.119, "range_Å": [2.04, 2.22], "ICOHP_eV": -3.73, "ICOBI": 0.4}}, {"atoms": "4 F, bonded to 3 Zr, with at least one of those over 0.6 Å above it", "height_over_those_Å": 0.3, "Bader_charge_e": -0.8, "Löwdin_charge_e": -0.48, "F–Zr": {"length_Å": 2.254, "range_Å": [2.18, 2.37], "ICOHP_eV": -2.58, "ICOBI": 0.26}}], "lowest_and_highest_added_atom_over_the_starting_top_Å": [-3.9, 0.55], "mean_distance_to_the_nearest_like_added_atom_Å": {"F": 2.63}, "the_surface's_atoms": [{"atoms": "8 Zr, bonded to 2 F of the added atoms", "rise_Å": -0.02, "Bader_charge_e": [2.68, 2.73], "change_of_Löwdin_charge_e": 0.06, "back_bonds_an_atom": {"before": 7.0, "kept": 5.0, "broken": 1.0, "lost_in_the_exchange": 1.0, "new": {"O": 0.5}}, "kept_back_bonds": {"to": "O", "length_Å": [2.159, 2.14], "ICOHP_eV": [-4.15, -4.28], "ICOBI": [0.53, 0.55]}}, {"atoms": "4 Zr, bonded to 4 F of the added atoms", "rise_Å": 0.38, "Bader_charge_e": [2.62, 2.78], "change_of_Löwdin_charge_e": 0.21, "back_bonds_an_atom": {"before": 6.0, "kept": 3.0, "lost_in_the_exchange": 3.0}, "kept_back_bonds": {"to": "O", "length_Å": [2.217, 2.067], "ICOHP_eV": [-3.57, -4.97], "ICOBI": [0.449, 0.662]}}, {"atoms": "4 Zr, bonded to 5 F of the added atoms", "rise_Å": 0.33, "Bader_charge_e": [2.6, 2.8], "change_of_Löwdin_charge_e": 0.19, "back_bonds_an_atom": {"before": 5.0, "kept": 1.0, "broken": 1.0, "lost_in_the_exchange": 3.0, "new": {"O": 1.0}}, "kept_back_bonds": {"to": "O", "length_Å": [2.066, 2.016], "ICOHP_eV": [-5.09, -5.76], "ICOBI": [0.673, 0.818]}}], "broken_back_bonds_in_the_cell": 12}, "levels_eV": {"about": "The edges are the highest filled and lowest empty levels on the mesh, from the vacuum over the top face. The whole slab's are often states of its untreated back, so the upper half's take only levels with a third or more of their weight above about the starting slab's middle, and can jump by 1 eV or more as a level crosses that share. They are a thin slab's, which may be surface states, and aren't the bulk's ionisation energy or electron affinity.", "edges": {"r²SCAN+rVV10": {"before": {"whole_slab": [-7.68, -3.7], "upper_half": [-8.02, -3.51]}, "after": {"whole_slab": [-7.51, -3.49], "upper_half": [-8.03, -3.49]}}, "HSE06": {"before": {"whole_slab": [-8.43, -3.37], "upper_half": [-8.76, -3.16]}, "after": {"whole_slab": [-8.22, -3.1], "upper_half": [-8.8, -3.1]}}}, "rise_of_the_vacuum_level_over_the_held_atoms'_potential": {"r²SCAN+rVV10": -0.25, "RPBE": -0.17, "rev-vdW-DF2": -0.22, "HSE06": -0.28}}, "other_structures": {"others_that_r²SCAN+rVV10_relaxed_to_within_0.01_to_0.2_eV_a_cell": 1}, "structure": {"about": "Relaxed in r²SCAN+rVV10, in Cartesian Å, and without its 32 deepest atoms.", "cell": [[10.255, 0.0, 0.0], [0.0, 10.464, 0.0], [0.0, 0.0, 29.0]], "added": ["F 0.94 2.82 12.62", "F 6.07 2.82 12.62", "F 0.94 8.05 12.62", "F 6.07 8.05 12.62", "F 5.91 5.44 12.61", "F 0.78 5.44 12.61", "F 5.91 0.20 12.61", "F 0.78 0.20 12.61", "F 8.54 5.31 11.91", "F 3.42 0.08 11.91", "F 3.42 5.31 11.91", "F 8.54 0.08 11.91", "F 3.32 2.70 11.88", "F 8.45 7.93 11.88", "F 3.32 7.93 11.88", "F 8.45 2.70 11.88", "F 3.67 4.06 9.62", "F 8.80 4.06 9.62", "F 3.67 9.29 9.62", "F 8.80 9.29 9.62", "F 6.35 3.20 8.18", "F 1.23 3.20 8.18", "F 1.23 8.44 8.18", "F 6.35 8.44 8.18"], "others": ["Zr 4.94 9.23 11.39", "Zr 4.94 4.00 11.39", "Zr 10.07 9.23 11.39", "Zr 10.07 4.00 11.39", "Zr 1.84 1.36 11.21", "Zr 6.96 6.60 11.21", "Zr 1.84 6.60 11.21", "Zr 6.96 1.36 11.21", "O 5.41 2.30 10.30", "O 5.41 7.53 10.30", "O 0.28 2.30 10.30", "O 0.28 7.53 10.30", "O 1.14 4.92 10.18", "O 1.14 10.15 10.18", "O 6.27 4.92 10.18", "O 6.27 10.15 10.18", "O 2.90 1.38 9.41", "O 2.90 6.62 9.41", "O 8.03 1.38 9.41", "O 8.03 6.62 9.41", "Zr 9.52 2.35 8.42", "Zr 4.39 2.35 8.42", "Zr 4.39 7.58 8.42", "Zr 9.52 7.58 8.42", "Zr 2.12 10.32 8.16", "Zr 2.12 5.09 8.16", "Zr 7.25 5.09 8.16", "Zr 7.25 10.32 8.16", "O 0.38 0.80 7.78", "O 0.38 6.03 7.78", "O 5.51 0.80 7.78", "O 5.51 6.03 7.78", "O 3.70 3.87 7.15", "O 3.70 9.10 7.15", "O 8.83 3.87 7.15", "O 8.83 9.10 7.15", "O 3.23 1.32 6.80", "O 3.23 6.55 6.80", "O 8.36 1.32 6.80", "O 8.36 6.55 6.80", "O 1.44 9.73 6.14", "O 6.57 4.49 6.14", "O 1.44 4.49 6.14", "O 6.57 9.73 6.14", "Zr 9.93 0.21 5.79", "Zr 4.80 0.21 5.79", "Zr 4.80 5.45 5.79", "Zr 9.93 5.45 5.79", "Zr 2.50 2.90 5.51", "Zr 2.50 8.13 5.51", "Zr 7.62 2.90 5.51", "Zr 7.62 8.13 5.51"]}, "run_times": ["r²SCAN+rVV10 relaxation of the starting surface in our DFT code, with other functionals' single points, 2 runs (96 atoms): 742 to 1,550 s each on 16 vCPUs (Intel Xeon).", "r²SCAN+rVV10 relaxations of a gas in our DFT code, with other functionals' single points, 5 runs (2 to 5 atoms): 143 to 1,851 s each on 8 vCPUs (AMD EPYC, Intel Xeon).", "r²SCAN+rVV10 relaxations with the treatment undone, in our DFT code (96 atoms): 419 s on 16 vCPUs (Intel Xeon).", "HSE06 single points in our DFT code, from r²SCAN+rVV10's states (96 atoms): 938 s on 32 vCPUs (Intel Xeon).", "basin hopping on the learned potentials PET-MAD-XS and PET-MAD-S (1.6), 3 runs (108 atoms): 3,056 to 3,117 s each on 16 vCPUs (AMD EPYC).", "random changes to structures, with no calculation: 8 s on 4 vCPUs (AMD EPYC).", "relaxations with a learned potential, and not DFT, 2 runs (108 atoms): 2 to 25 s each on one shared H100.", "r²SCAN+rVV10 relaxations of a coverage's candidates in our DFT code, with other functionals' single points (108 atoms): 1,147 s on 16 vCPUs (AMD EPYC).", "r²SCAN+rVV10 relaxations of the surfaces that products leave behind, in our DFT code, with other functionals' single points (103 atoms): 1,118 s on 16 vCPUs (Intel Xeon).", "HSE06 single points in our DFT code, from r²SCAN+rVV10's states (108 atoms): 66 s on one H100."]}